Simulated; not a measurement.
{"formula": "MoF5", "space_group": "Pbcm", "property": "magnetic ordering temperature, exchange couplings and magnons", "method": {"name": "r²SCAN+U+rVV10 (U = 2.7 eV on Mo) fit to collinear orders' energies, with a classical Monte Carlo", "program": "The DFT code and UppASD 6.0.2", "known_error": "On oxides and fluorides with a U it was mostly too low, and came within a quarter of the measured ordering temperature for 7 of 9 in our first test but only 1 of 11 in a second, where it gave 0.1 to 2 times the measured one, and it was far too high for a ferromagnetic iodide."}, "notes": ["The couplings are from the energies of collinear orders, with the relaxed crystal held. 14 runs were made, in cells of up to 48 atoms. The k-meshes have 16 to 36 points.", "The magnons are from linear spin-wave theory without anisotropy.", "The Curie–Weiss temperature is much rougher than an ordering temperature, and can have the wrong sign where couplings compete.", "A coupling's neighbours are the number of such pairs that an atom of its first site has, on average.", "With the same couplings, quantum spins S would have mean-field and Curie–Weiss temperatures (S + 1)/S times as large as these classical ones.", "With a U the couplings and magnons may still be too strong. Classical spins order too low, which can hide that in the temperature.", "The remaining notes are on the crystal's structure and ground state.", "r²SCAN+U+rVV10 can choose the wrong magnetic order, or give one to a crystal that really has none.", "A U can give moments to a compound with one d electron that really has none, as it does the metal SrVO₃, and VO₂, whose ions really pair."], "caution": "Some of these results are doubtful; see the notes after them.", "values": {"neel_temperature_K": 5.1, "mean_field_temperature_K": 38, "curie_weiss_temperature_K": -38, "model_keeps_the_order": true, "magnon_bandwidth_meV": 20, "fastest_magnon_speed_km_per_s": 8.5, "slowest_magnon_speed_km_per_s": 0.75, "mean_spins_with_what_they_induce_μB": {"Mo": 1.0}, "chief_couplings": [{"pair": "Mo–Mo", "distance_Å": 3.89, "neighbours": 2, "spins": "opposed", "J_meV": -4.91}, {"pair": "Mo–Mo", "distance_Å": 4.88, "neighbours": 2, "spins": "opposed", "J_meV": 0.0}, {"pair": "Mo–Mo", "distance_Å": 5.11, "neighbours": 2, "spins": "opposed", "J_meV": 0.01}, {"pair": "Mo–Mo", "distance_Å": 5.33, "neighbours": 2, "spins": "parallel", "J_meV": 0.01}, {"pair": "Mo–Mo", "distance_Å": 5.54, "neighbours": 2, "spins": "parallel", "J_meV": 0.06}, {"pair": "Mo–Mo", "distance_Å": 5.9, "neighbours": 2, "spins": "parallel", "J_meV": -0.08}, {"pair": "Mo–Mo", "distance_Å": 6.02, "neighbours": 2, "spins": "opposed", "J_meV": -0.01}]}, "structure": {"cell": {"a": 7.585, "b": 7.787, "c": 5.902}, "sites": [["Mo", "4d", 0.2402, 0.0869, 0.25], ["F", "4c", 0.1498, 0.25, 0], ["F", "4d", 0.0106, 0.02, 0.25], ["F", "4d", 0.4243, 0.235, 0.25], ["F", "8e", 0.3168, 0.5568, 0.5233]], "relaxed_in": "r²SCAN+U+rVV10 (U = 2.7 eV on Mo)", "starting_structure": "a guess, made by putting other elements into another crystal's structure, and relaxing or resizing it with learned potentials"}, "ground_state": {"method": "r²SCAN+U+rVV10", "program": "dft", "energy_above_hull_meV_per_atom": 9, "magnetic_order": "antiferromagnetic"}, "notes_on_the_results": {"notes": ["They are fitted to E = −Σ J e·e over pairs of unit vectors, so a positive J favours parallel spins. There are 7 couplings, out to 6.0 Å, which take in those of longer bonds. The fit misses the energies by 0.00 meV per spin, where those energies span 10.0 meV per spin.", "All of one atom's couplings add up to: Mo +9.79 meV. In such a sum each counts as positive where it favours this order. In the model, parallel spins lie 9.8 meV per spin above this order, with the structure held.", "In the model this order is stable against every small turn, so no spiral, canting or other order lies lower.", "In one direction its order has next to no stiffness, since its layers or chains are hardly coupled or since couplings cancel, and a lone layer or chain of such spins never quite orders. So the Monte Carlo's figure is only an estimate: the temperature at which the order spreads across the finite sample that was simulated, or across one of its layers. Whether and where the real crystal orders would depend on its anisotropy and on quantum fluctuations, which are left out.", "The remaining notes are on the crystal's structure and ground state.", "The crystal lies 9 meV per atom above another structure of this formula, one from the Materials Project in space group C2/m.", "The gap in r²SCAN+U+rVV10 may be too narrow, but a U on Mo or W can also open a gap in a crystal that is really a metal."]}, "run_times": {"this_property": ["r²SCAN+U+rVV10 single point, 14 runs (spin-polarised): from 10 s (24 atoms, 36 k-points) to 23 s (48 atoms, 16 k-points) on 16 vCPUs (AMD EPYC), summing to 4.0 min.", "UppASD, classical Heisenberg Monte Carlo temperature scan with the model's ground state and spin waves (4 spins and 28 couplings per cell, supercells of some thousands of spins): 29 s on 16 vCPUs (AMD EPYC).", "Together these used 71 vCPU-minutes."]}}